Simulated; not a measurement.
{"formula": "Cs2TlGeCl5", "space_group": "Cmc2_1", "property": "Bader charges", "method": {"name": "r²SCAN+rVV10, with Bader's analysis of the density", "program": "our DFT code", "known_error": "In our tests on over 100 crystals, our DFT code's and VASP's mean charges of an element differed by 0.01 e in the median, and by about 0.3 e at most, in perchlorates, where our DFT code's match a calculation with all the electrons."}, "notes": ["Sites are numbered by element in the order of the structure's list, and are given only where an element's atoms differ by 0.05 e or more.", "A Bader charge is not an oxidation state: in a salt it's usually smaller, and in an alloy it also counts how the atoms share the space.", "Our own script averages the atoms' charges, and gives any maximum of the density on a bond between two like atoms of a non-metal or metalloid to those atoms.", "The values leave out spin–orbit coupling.", "The remaining notes are on the crystal's structure and ground state.", "Without spin–orbit coupling, the gap in r²SCAN+rVV10 of a halide of Tl or Pb is typically about 10% too narrow."], "structure": {"cell": {"a": 5.227, "b": 18.144, "c": 12.363}, "sites": [["Cs", "4a", 0, 0.1023, 0], ["Cs", "4a", 0, 0.1455, 0.3627], ["Tl", "4a", 0, 0.2114, 0.6657], ["Ge", "4a", 0, 0.4643, 0.2403], ["Cl", "4a", 0, 0.0297, 0.7274], ["Cl", "4a", 0, 0.2883, 0.0248], ["Cl", "4a", 0, 0.3401, 0.322], ["Cl", "4a", 0, 0.3745, 0.6779], ["Cl", "4a", 0, 0.4846, 0.9136]], "relaxed_in": "r²SCAN+rVV10", "starting_structure": "a calculated one from the Alexandria database"}, "values": {"mean_charges_e": {"Cs": 0.86, "Tl": 0.72, "Ge": 1.15, "Cl": -0.72}, "charges_of_unlike_sites_e": {"Cl1": -0.69, "Cl2": -0.79, "Cl3": -0.7, "Cl4": -0.77, "Cl5": -0.66}, "mean_basin_volumes_Å3": {"Cs": 36.9, "Tl": 33.3, "Ge": 19.8, "Cl": 32.9}}, "ground_state": {"method": "r²SCAN+rVV10", "program": "our DFT code", "energy_above_hull_meV_per_atom": 40, "magnetic_order": "none"}, "run_times": {"this_property": ["Our DFT code, r²SCAN+rVV10 single point with Bader charges (18 atoms, 80 k-points): 38 s on 16 vCPUs (Intel Xeon)."]}}